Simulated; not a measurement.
{"formula": "V2O3F3", "space_group": "P1", "property": "band gap and magnetic moments under pressure", "method": {"name": "r²SCAN+U (U = 1 eV on V), from cells of slightly less and more volume with the shape and atoms relaxed, at 0 K", "program": "dft", "known_error": "In our tests of r²SCAN on nine mostly stiff crystals without moments, the gap's dE/d ln V was on average 1.0 eV from the measured one and its dE/dP 7 meV per GPa, though a soft crystal's error per GPa can be many times that, and those tests say nothing of a magnet's slopes."}, "notes": ["The remaining notes are on the crystal's structure and ground state.", "r²SCAN+U can choose the wrong magnetic order, or give one to a crystal that really has none.", "A U can give moments to a compound with one d electron that really has none, as it does the metal SrVO₃, and VO₂, whose ions really pair."], "caution": "Some of these results are doubtful; see the notes after them.", "structure": {"cell": {"a": 5.133, "b": 5.17, "c": 12.953, "alpha": 90.33, "beta": 90.2, "gamma": 119.96}, "sites": [["V", "1a", 0, 0, 0], ["V", "1a", 0.0065, 0.8999, 0.4984], ["V", "1a", 0.2924, 0.5906, 0.6734], ["V", "1a", 0.3616, 0.6628, 0.1637], ["V", "1a", 0.6423, 0.2854, 0.8253], ["V", "1a", 0.6755, 0.2531, 0.3392], ["O", "1a", 0.2198, 0.8467, 0.5809], ["O", "1a", 0.2235, 0.2573, 0.0813], ["O", "1a", 0.4071, 0.9289, 0.2448], ["O", "1a", 0.4391, 0.3617, 0.7454], ["O", "1a", 0.6552, 0.8348, 0.0861], ["O", "1a", 0.7509, 0.0492, 0.413], ["O", "1a", 0.8913, 0.1746, 0.9214], ["O", "1a", 0.9014, 0.623, 0.4142], ["O", "1a", 1.0142, 0.514, 0.7522], ["F", "1a", 0.0748, 0.2716, 0.5773], ["F", "1a", 0.0837, 0.6829, 0.078], ["F", "1a", 0.3085, 0.0083, 0.9136], ["F", "1a", 0.3185, 0.1939, 0.4172], ["F", "1a", 0.5383, 0.5032, 0.2496], ["F", "1a", 0.5931, 0.9378, 0.748], ["F", "1a", 0.654, 0.7045, 0.577], ["F", "1a", 0.7375, 0.5958, 0.9213], ["F", "1a", 0.9799, 0.3628, 0.2393]], "relaxed_in": "r²SCAN+U (U = 1 eV on V)", "starting_structure": "a calculated one from the Materials Project"}, "values": {"gap_slope_with_pressure_meV_per_GPa": 6.4, "gap_slope_with_log_volume_eV": -0.17, "least_direct_gap_slope_with_log_volume_eV": -0.17, "log_moment_slope_with_log_volume": 0.17, "hydrostatic_bulk_modulus_GPa": 26.0}, "ground_state": {"method": "r²SCAN+U", "program": "dft", "energy_above_hull_meV_per_atom": 13, "band_gap_eV": 1.04, "magnetic_order": "antiferromagnetic"}, "notes_on_the_results": {"notes": ["With 2% less and more volume (steps of 0.02 in ln V), and the shape and atoms relaxed, in the same magnetic order, the pressure changes by +0.54 and −0.50 GPa, which is a bulk modulus of 26.0 GPa. Each 1% of volume changes a by 0.49%, b by 0.52% and c by 0.00%, and the angles too.", "The r²SCAN+U gap changes by +4 meV when squeezed and by −3 meV when stretched, so dE/d ln V is −0.17 eV and dE/dP is 6.4 meV per GPa.", "The gap stays direct, so the least direct gap has nearly the same slope.", "The integral of the spin density's size, which is 0.18 μB per atom, changes by −0.34% when squeezed and by +0.35% when stretched, so d ln m/d ln V is 0.17.", "A slope of under 1 eV in the volume is within the method's error, so even its sign is unsure.", "The remaining notes are on the crystal's structure and ground state.", "Another structure of this formula, one built by analogy in space group P-1, is large and not calculated here, and lies about 7 meV per atom below the crystal by learned potentials' estimate. The estimate rests on a structure that a learned potential relaxed, and DFT didn't."]}, "run_times": {"this_property": ["r²SCAN+U relaxation in a fixed cell, 9 runs (48 atoms, 60 k-points, spin-polarised): from 4.3 min (6 steps) to 15 min (9 steps) on 16 vCPUs, summing to 96 min.", "r²SCAN+U single point with band energies, 3 runs (48 atoms, 60 k-points, bands at 44 k-points, spin-polarised): 2.5 to 4.1 min each on 16 vCPUs (Intel Xeon), summing to 9.5 min.", "Together these used 28 vCPU-hours."]}}